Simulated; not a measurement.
{"formula": "Na3Fe(CO3)(PO4)", "space_group": "P2_1/m", "property": "surface energy and band edges", "of": {"face": "(0 1 0)", "termination": "half a plane of Na, with O at 0.40 Å beneath it as cut"}, "method": {"name": "r²SCAN+U (U = 2.5 eV on Fe) on a slab", "program": "dft", "known_error": "Magnets with a gap are untested, and on ten faces of other crystals ionisation energies were on average 0.8 eV too low in r²SCAN and 0.4 eV off in HSE06, and up to 1.7 and 1.1 too low. No slab in those tests had a U."}, "notes": ["The slab was started in the crystal's magnetic order, and no other was tried at the face.", "The band edges are the crystal's own, and leave out the face's states in the gap.", "The moments are sizes, for each element's outermost atoms, however deep those lie. Each is within a sphere whose radius is about 0.4 of its atom's shortest bond, so a change in that bond at the face changes the value by that alone.", "The cut leaves half of one plane on each side, and a face that ends in a whole plane can have very different values.", "The cut breaks 13.0 Na–O (2.30 to 2.58 Å) and 4.3 Fe–O (2.07 Å) bonds per nm², besides 4.3 Na–C (3.29 Å) contacts, for the two new faces together.", "The slab is bare and stoichiometric. A learned potential (PET-OMat) chose its cut and starting positions, from which r²SCAN+U relaxed it, with its middle held. A reconstruction may have been missed.", "The remaining notes are on the crystal's structure and ground state.", "In our tests on oxides, the gap in r²SCAN with a U missed measured ones by 0.5 eV on average, and was about as often too wide as too narrow.", "r²SCAN+U can choose the wrong magnetic order, or give one to a crystal that really has none."], "caution": "Some of these results are doubtful; see the notes after them.", "values": {"surface_energy_J_per_m2": 0.47, "ionisation_energy_eV": 3.74, "electron_affinity_eV": 0.27, "gap_at_face_eV": 3.0, "empty_surface_states_below_conduction_bottom_eV": 0.48, "tensile_surface_stress_averaged_over_directions_N_per_m": 1.0, "outer_atoms_move_out_from_slab_middle_A": {"Na": -0.1}, "moment_within_spheres_of_topmost_atoms_μB": {"Fe": 3.37}, "their_moment_within_spheres_in_the_crystal_μB": {"Fe": 3.46}}, "structure": {"cell": {"a": 5.137, "b": 6.559, "c": 8.983, "beta": 89.43}, "sites": [["Na", "2e", 0.2337, 0.25, 0.4179], ["Na", "4f", 0.2499, 0.5007, 0.7626], ["Fe", "2e", 0.7803, 0.25, 0.853], ["C", "2e", 0.7266, 0.25, 0.5585], ["P", "2e", 0.3001, 0.25, 0.0874], ["O", "2e", 0.1659, 0.25, 0.9361], ["O", "2e", 0.5172, 0.25, 0.6388], ["O", "2e", 0.5987, 0.25, 0.0644], ["O", "2e", 0.7144, 0.25, 0.4159], ["O", "2e", 0.9499, 0.25, 0.6234], ["O", "4f", 0.222, 0.0621, 0.1825]], "relaxed_in": "r²SCAN+U (U = 2.5 eV on Fe)", "starting_structure": "a measured one from the Crystallography Open Database", "slab": {"atoms": 156, "thickness_A": 19.7, "surface_cell": {"a": 8.98, "b": 10.27, "gamma": 90.6}}}, "ground_state": {"method": "r²SCAN+U", "program": "dft", "energy_above_hull_meV_per_atom": 0, "magnetic_order": "antiferromagnetic"}, "notes_on_the_results": {"notes": ["Those differ slightly, which adds to the error of any difference between the runs, and can by itself fail a check.", "The lowest of the face's empty states lies only 0.74 eV under the vacuum level, and so may reach well outside the face.", "A calculation of the band edges in HSE06 failed.", "In the slab's middle, the orbitals that have a U started from the crystal's own filling. Near its faces they went on from a thinner slab's, which had started from that too. The free atoms were slightly shaken. Some or all of the outer Fe ions ended in another filling than the crystal's. The outer ions' other fillings weren't searched, and one may lie lower.", "Another cut of this face gives 0.53 J/m²."]}, "run_times": {"this_property": ["The learned potential PET-OMat, first guess at the structure, which DFT may not use (52 atoms): 19 s on 4 vCPUs (AMD EPYC).", "The learned potential PET-OMat, screening and relaxations of candidate slabs, 6 runs: from 8 s (at most 96 atoms) to 24 min (at most 200 atoms, 10 faces) on 16 vCPUs (AMD EPYC), summing to 36 min.", "r²SCAN+U relaxation in a fixed cell, 10 runs (spin-polarised): from 1.8 min (52 atoms, 24 k-points, 6 steps) to 40 min (208 atoms, 4 k-points, cell with vacuum, 9 steps) on 16 vCPUs (Intel Xeon), summing to 2.3 h.", "r²SCAN+U single point, 15 runs (spin-polarised): from 28 s (52 atoms, 3×3×3 k-mesh) to 9.1 min (156 atoms, 9 k-points, cell with vacuum) on 16 vCPUs, summing to 46 min.", "r²SCAN+U single point with band energies, 6 runs (spin-polarised): from 21 s (52 atoms, 12 k-points, bands at 1 k-point) to 26 min (208 atoms, 6 k-points, bands at 17 k-points, cell with vacuum) on 16 vCPUs (Intel Xeon), summing to 61 min.", "HSE06 single point with band energies (52 atoms, 12 k-points, bands at 3 k-points, spin-polarised): 2.4 min on 32 vCPUs (Intel Xeon).", "HSE06 single point, 2 runs (spin-polarised, cell with vacuum): 2.1 h (104 atoms, 4 k-points) and 7.0 h (156 atoms, 2 k-points) on 32 vCPUs (Intel Xeon).", "r²SCAN+U relaxation in a fixed cell, with its SCF unconverged (104 atoms, 4 k-points, spin-polarised, cell with vacuum): 23 min on 16 vCPUs (Intel Xeon).", "r²SCAN+U relaxation in a fixed cell (104 atoms, 4 k-points, spin-polarised, cell with vacuum, 7 steps): 2.2 h on 32 vCPUs (Intel Xeon).", "HSE06 single point, unfinished, 2 runs (104 atoms, 4 k-points, spin-polarised, cell with vacuum): 13 to 19 h each on 32 vCPUs (Intel Xeon).", "Together these used 1445 vCPU-hours.", "These runs were for 4 cuts of its faces together."]}}